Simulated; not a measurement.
{"formula": "Cs2NiMnBr6", "space_group": "R-3m", "property": "magnetic ground state among collinear orders", "method": {"name": "r²SCAN+U+rVV10 (U = 2.4 eV on Ni and 1.7 eV on Mn)", "program": "dft", "known_error": "On oxides and halides with a U in our tests, it told rightly whether a magnet has a net moment or is an antiferromagnet in 158 of 184, missed measured ordered moments by 0.3 μB on average, and gave an order to 10 of 11 that really have none. Its competing phases and elements may have used any of our builds. Put on one zero, their energies agreed within 0.13 meV per atom in nine of ten, but about one magnetic run in fifty ended in another state."}, "notes": ["The moments are spins alone, and a site's is that within a sphere whose radius is about 0.4 of its atom's shortest bond.", "A label such as Ni1 counts that element's sites, in the structure's order.", "In our tests on five chlorides and bromides, the gap in r²SCAN with a U was up to 1.5 eV too narrow."], "caution": "Some of these results are doubtful; see the notes after them.", "values": {"magnetic_order": "ferrimagnetic", "kind_of_order_is_decided_in_this_method": true, "net_moment_μB_per_formula_unit": 3.0, "magnetisation_T": 0.12, "site_moments_μB": {"Ni1": -1.59, "Ni2": -1.63, "Mn": 4.51}, "list_of_orders": [{"order": "the ground state's order (spins opposed in all of the Mn–Ni2 pairs at 3.20 Å and all of the Mn–Ni1 pairs at 5.28 Å)", "energy_meV_per_magnetic_atom": -53}, {"order": "spins opposed in half of the Mn–Ni2 pairs at 3.20 Å and all of the Mn–Ni1 pairs at 5.28 Å", "energy_meV_per_magnetic_atom": -51}, {"order": "spins opposed in none of the Mn–Ni2 pairs at 3.20 Å and all of the Mn–Ni1 pairs at 5.28 Å", "energy_meV_per_magnetic_atom": -48}, {"order": "parallel spins", "energy_meV_per_magnetic_atom": 0}]}, "structure": {"cell": {"a": 7.5, "c": 37.135}, "sites": [["Cs", "6c", 0, 0, 0.1249], ["Cs", "6c", 0, 0, 0.2913], ["Ni", "3a", 0, 0, 0], ["Ni", "3b", 0, 0, 0.5], ["Mn", "6c", 0, 0, 0.4136], ["Br", "18h", 0.1598, 0.8402, 0.4589], ["Br", "18h", 0.1623, 0.8377, 0.0402]], "relaxed_in": "r²SCAN+U+rVV10 (U = 2.4 eV on Ni and 1.7 eV on Mn)", "starting_structure": "a calculated one from the Alexandria database"}, "ground_state": {"method": "r²SCAN+U+rVV10", "program": "dft", "energy_above_hull_meV_per_atom": 19}, "notes_on_the_results": {"notes": ["By their coarse meshes of k-points, the list's energies can be several meV off.", "Spins are opposed in all of the Mn–Ni2 pairs at 3.21 Å. The pairs that Br bridges at over 140° are Mn–Br–Ni at 5.26 Å (179°), all opposed.", "This is the lowest state found from 12 collinear starts. The list's distances and energies, per Ni or Mn atom, are from rougher runs with fewer k-points, on the structure relaxed from parallel spins. With the two compared states relaxed and with the full k-points, this state lies 54 meV per Ni or Mn atom below parallel spins. The list leaves out further states, from −40 up."]}}